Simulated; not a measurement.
{"step": "NH3* + F* → NH2* + HF*", "face": "Ir(100)", "about": "Part of a network of reactions for the thermal atomic layer deposition of Ir on itself. The slab was cut from the crystal at rev-vdW-DF2's lattice (a = 3.859 Å), and is 7.7 Å thick, with its lowest 60% of atoms held. In rev-vdW-DF2 its surface energy is 22% above that of the lowest face that was tried, (111). In rev-vdW-DF2's tests of this slab with Cl, CO and an adatom, a finer k-mesh than the energies' moved an energy of adsorption by up to 0.009 eV (0.5%), a wider cell (where the site was the same) by 0.02 eV (0.9%), and more held layers by 0.06 eV (3.3%), where the percentages are of those energies' mean size. This face is as it was cut. A real clean Ir(100) takes on a denser, nearly hexagonal top layer, which many adsorbates undo, and which wasn't calculated.", "method": "Plane-wave PAW DFT in our DFT code. rev-vdW-DF2 made the structures and vibrations, from starts that learned potentials proposed, and r²SCAN+rVV10, optB88-vdW and RPBE are single points on those structures. optB88-vdW is close kin to rev-vdW-DF2, so their agreement shows little, and RPBE has no dispersion, so it binds large fragments too weakly. A star marks what is adsorbed. Each fragment is alone in its cell on a clean face, where a film that grows is crowded and rough. Energies are electronic, with no zero-point energy unless they say so. The slab is Ir80, with its lowest 48 atoms held, in a cell of 1.19 nm² by 25 Å, with a dipole correction. Its k-mesh is 2×2 shifted for structures and 3×3 shifted for energies, which are extrapolated from a Gaussian smearing of 0.2 eV. Each energy had a search for lower electronic states. rev-vdW-DF2's also tested for a magnet, and the other methods have spin only where it found one. Wavenumbers are with the slab held still, so by the reduced mass the stretch of a bond to one of its atoms is too low, by up to about half where that atom is much the lighter. Reactants and products are each at their lowest found, and apart, from runs that aren't among those timed here. Atoms count as bonded within 1.22 times the sum of their covalent radii plus 0.1 Å, and hollows of different stacking aren't told apart.", "search": "The learned potential PET-MAD began 18 scans and 40 guesses with the bonds half made, and refined the lowest, which it also tried at 24 other places. Another learned potential climbed from 32 copies of the lowest tops. DFT tried 2 of the lowest paths, and a lower one may exist. Moves between sites and conformers are taken to be faster than the step. One calculator jumped between all these structures, which is the likely cause of any warning on its trajectory's energy.", "known_errors": ["Against 15 barriers of small molecules on Ru, Rh, Ir and NiAl, derived from measurements (three are those of functionals that match molecular beams, one of them RPBE), the mean absolute error was 0.41 eV (46% of the mean size) in rev-vdW-DF2, 0.50 (55%) in r²SCAN+rVV10, 0.35 (39%) in optB88-vdW and 0.16 (18%) in RPBE. On average rev-vdW-DF2 put the 7 from the gas 0.56 eV (77%) too low, the 5 splittings on the surface 0.29 eV (31%) too low and the 3 recombinations 0.28 eV (22%) too high. In rev-vdW-DF2, 29 differences between them of over 0.2 eV (0.87 on average) were 58% off, and 86% had the right sign. So rev-vdW-DF2 missed our pass mark (0.2 eV and 25%, with differences under 50% off and 85% right in sign). RPBE met it. Trends between faces are barely tested. No measured case had a halogen, a precursor or a large ligand, or was on Mo or a silicide.", "A random 162 steps were searched again on PET-MAD alone, about three times as hard and from another seed. In rev-vdW-DF2 its top was over 0.1 eV lower (about 14% of a typical barrier) in 24, and that much higher in 11. Only 10 of the lower ones were converged saddles that lead to the products, and those were at most 0.5 eV lower.", "As a test of the program alone, VASP made r²SCAN+rVV10 single points on the same structures for 1099 steps of smaller fragments without spin. Its barriers differed from our DFT code's by a mean 0.004 eV (0.6% of their mean size), and by at most 0.03."], "outcome": "The top is a saddle that was converged on DFT's forces, with a negative curvature along its mode. DFT relaxations from its two sides gave the structures before and after it. Those could stop at 0.05 eV/Å, so either may be a shelf and no true minimum.", "top_above_the_reactants_eV": {"rev-vdW-DF2": 0.81, "r²SCAN+rVV10": 0.91, "optB88-vdW": 0.84, "RPBE": 0.83, "range": "0.10 eV, 12% of their mean size (0.10 eV without RPBE)"}, "reaction_energy_eV": {"rev-vdW-DF2": 0.11, "r²SCAN+rVV10": 0.25, "optB88-vdW": 0.16, "RPBE": -0.03, "range": "0.28 eV, 204% of their mean size (0.14 eV without RPBE)", "signs": "too near zero to tell"}, "rates": {"about": "By transition-state theory, at kT/h over the highest in free energy of the top and the two sides, with no tunnelling, diffusion or count of equivalent paths. Where two fragments meet, a constant is per site, and is to be multiplied by both coverages. The adsorbate's atoms vibrate harmonically on a rigid slab, with imaginary modes and those under 50 cm⁻¹ raised to that, which understates the entropy of what is loosely bound.", "°C": [200, 300, 400], "forward": {"rev-vdW-DF2_zero_point_change_to_the_top_eV": -0.12, "rev-vdW-DF2_prefactor_over_the_top_at_300_°C_per_s": "8.0e+11", "log10_rate_constant_per_s": {"rev-vdW-DF2": [4.5, 5.8, 6.7], "r²SCAN+rVV10": [3.4, 4.9, 5.9], "optB88-vdW": [4.2, 5.5, 6.4], "RPBE": [4.3, 5.7, 6.6], "range": [1.1, 0.9, 0.8], "range_without_RPBE": [1.1, 0.9, 0.8]}}, "backward": {"rev-vdW-DF2_zero_point_change_to_the_top_eV": -0.02, "rev-vdW-DF2_prefactor_over_the_top_at_300_°C_per_s": "5.3e+10", "log10_rate_constant_per_s": {"rev-vdW-DF2": [3.6, 4.8, 5.6], "r²SCAN+rVV10": [4.0, 5.1, 5.8], "optB88-vdW": [3.7, 4.9, 5.7], "RPBE": [1.8, 3.3, 4.3], "range": [2.2, 1.8, 1.5], "range_without_RPBE": [0.4, 0.3, 0.2]}}}, "in_rev-vdW-DF2": {"apart": {"NH3*": "N to 1 Ir", "F*": "F to 2 Ir", "HF*": "no bond to the slab", "NH2*": "N to 2 Ir"}, "along_the_path": {"before": {"eV_against_the_top_on_the_structures_mesh": -0.94, "parting_N1–H4_Å": 1.04, "forming_H4–F5_Å": 1.85, "bonded": "N to 1 Ir; F to 1 Ir"}, "top": {"eV_against_the_top_on_the_structures_mesh": 0.0, "parting_N1–H4_Å": 1.51, "forming_H4–F5_Å": 1.04, "bonded": "N to 1 Ir; F to 1 Ir"}, "after": {"eV_against_the_top_on_the_structures_mesh": -0.79, "parting_N1–H4_Å": 2.95, "forming_H4–F5_Å": 0.95, "bonded": "N to 2 Ir"}}, "at_the_top": {"bonds_to_the_slab_Å": {"N1–Ir(s)": [2.11], "F5–Ir(s)": [2.32]}, "own_bonds_Å": {"N1–H2": 1.02, "N1–H3": 1.03, "H4–F5": 1.04}, "bader_charge_e": -0.37, "bader_charges_e": {"N1": -1.07, "H2": 0.38, "H3": 0.38, "H4": 0.64, "F5": -0.7}, "work_function_eV": {"clean": 5.81, "with_it": 5.4}, "d_band_centre_of_the_bonded_atoms_when_clean_eV": -2.02, "largest_move_of_a_slab_atom_Å": 0.08, "wavenumbers_cm-1": "306i 95 121 158 332 349 473 694 824 1141 1183 1478 1849 3293 3414", "structure_Å": "N1 0.00 0.00 1.87; H2 -0.12 -0.91 2.32; H3 0.61 0.57 2.48; H4 -1.04 1.07 2.13; F5 -1.54 1.97 2.27; Ir(s) 1.09 -0.14 0.07; Ir(s) -1.66 2.64 0.05"}}, "notes_on_the_results": {"doubts": ["The minimum just before the top, with the reactants side by side, lies 0.14 eV below them apart, so the barrier from there is that much higher."]}, "run_times": ["a search for a fragment's poses with the learned potential PET-MAD (84 atoms): 128 s on 16 vCPUs (Intel Xeon).", "a search for a step's saddles with the learned potential PET-MAD (85 atoms): 2,036 s on 16 vCPUs (AMD EPYC).", "rev-vdW-DF2 search for a saddle and its ends in our DFT code, with the learned potential PET-MAD choosing the steps (85 atoms): 1,123 s on 16 vCPUs (Intel Xeon).", "rev-vdW-DF2 relaxation of a slab in our DFT code (80 atoms): 58 s on 16 vCPUs (Intel Xeon).", "rev-vdW-DF2 single point on a slab in our DFT code, with a search for lower electronic states, 3 runs (80 to 85 atoms): 29 to 650 s each on 16 vCPUs (AMD EPYC, Intel Xeon).", "r²SCAN+rVV10 single point on a slab in our DFT code, with a search for lower electronic states, 2 runs (80 to 85 atoms): 191 to 193 s each on 16 vCPUs (AMD EPYC).", "optB88-vdW single point on a slab in our DFT code, with a search for lower electronic states, 2 runs (80 to 85 atoms): 49 to 144 s each on 16 vCPUs (AMD EPYC, Intel Xeon).", "RPBE single point on a slab in our DFT code, with a search for lower electronic states, 2 runs (80 to 85 atoms): 49 to 56 s each on 16 vCPUs (AMD EPYC).", "searches for saddles and their ends with a learned potential, and not DFT (85 atoms): 18 s on one shared H100.", "rev-vdW-DF2 force constants of an adsorbate by finite differences in our DFT code (85 atoms): 885 s on 16 vCPUs (Intel Xeon)."]}